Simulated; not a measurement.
{"formula": "Na2Y3AgSe6", "space_group": "C2/m", "property": "relaxed structure and formation energy", "method": {"name": "r²SCAN+rVV10", "program": "dft"}, "notes": ["A learned potential took the relaxation's first steps, and DFT finished it. No distortion of lower symmetry was looked for, except any that an order of spins or orbitals brings, so the crystal may be unstable against one.", "The hull is built from a list of measured and predicted phases of these elements, in the same method. Most of those were relaxed by a learned potential and then loosely by DFT, which in a few left the potential's cell as it was.", "In our tests the cohesive energies of 22 transition metals missed by 0.4 eV per atom on average, and a compound carries its elements' errors in proportion.", "A label such as Y1 counts that element's sites, in the structure's order.", "The formation energy is relative to bcc Na, fcc Ag, hcp Y (ferromagnetic in r²SCAN+rVV10, unlike the real metal; the moments lower that metal by about 40 meV per Y atom) and trigonal Se.", "Our list of phases has no other structure of this formula, so none was compared.", "r²SCAN+rVV10 puts Cu's and Ag's filled d levels too high, so such a compound's gap is typically 0.6 to 1.1 eV too narrow, and can close."], "values": {"formation_energy_eV_per_atom": -1.789, "energy_above_hull_meV_per_atom": 17, "cohesive_energy_eV_per_atom": 4.68, "band_gap_eV": 2.04, "gap_is_direct": false, "least_direct_gap_eV": 2.19, "density_g_per_cm3": 5.03, "volume_Å3_per_atom": 24.62, "magnetic_order": "none", "dimensions_of_bonding": 3, "is_polar": false, "nearest_neighbours_Å": {"Y–Se": 2.86, "Ag–Se": 2.95, "Na–Se": 2.96}, "neighbours": {"Na": "6 Se at 2.96 Å [NaSe₆ octahedron]", "Ag": "6 Se at 2.95 Å [AgSe₆ octahedron]", "Y1": "6 Se (4 at 2.86 and 2 at 2.87 Å) [YSe₆ octahedron]", "Y2": "6 Se (4 at 2.86 and 2 at 2.88 Å) [YSe₆ octahedron]", "Se1": "3 Y (2 at 2.86 and 1 at 2.87 Å), 1 Ag at 2.95 Å and 2 Na at 2.96 Å", "Se2": "3 Y (2 at 2.86 and 1 at 2.88 Å), 1 Ag at 2.95 Å and 2 Na at 2.96 Å"}, "lowest_mixture_of_other_formulas": [{"formula": "NaYSe2", "space_group": "R-3m", "share_of_atoms": 0.667, "formation_energy_eV_per_atom": -1.995, "structure_is_from": "the Materials Project"}, {"formula": "YAgSe2", "space_group": "P-42_1m", "share_of_atoms": 0.333, "formation_energy_eV_per_atom": -1.43, "structure_is_by_analogy": true}], "energy_above_that_mixture_meV_per_atom": 17}, "structure": {"cell": {"a": 7.117, "b": 12.335, "c": 7.138, "beta": 109.44}, "sites": [["Na", "4g", 0, 0.333, 0], ["Ag", "2a", 0, 0, 0], ["Y", "2d", 0, 0.5, 0.5], ["Y", "4h", 0, 0.1663, 0.5], ["Se", "4i", 0.2443, 0, 0.738], ["Se", "8j", 0.2468, 0.3342, 0.7378]], "relaxed_in": "r²SCAN+rVV10", "before_relaxation": {"source": "a calculated one from the Alexandria database", "space_group": "C2/m", "cell": {"a": 7.178, "b": 12.436, "c": 7.27, "beta": 109.18}, "sites": [["Na", "4g", 0, 0.3332, 0], ["Ag", "2a", 0, 0, 0], ["Y", "2d", 0, 0.5, 0.5], ["Y", "4h", 0, 0.1662, 0.5], ["Se", "4i", 0.2427, 0, 0.7351], ["Se", "8j", 0.2458, 0.3344, 0.7345]]}}, "notes_on_the_results": {"notes": ["Through its 6 Se, Na shares edges with 3 Na, 3 Ag and 6 Y, and corners with 6 Y. Through its 6 Se, Ag shares edges with 6 Na and 6 Y, and corners with 6 Y. Through its 6 Se, each Y shares edges with 4 Na, 2 Ag and 6 Y, and corners with 4 Na and 2 Ag.", "No moments survive from a start with parallel spins.", "The band gap is indirect, from the zone-boundary point k = (0, 0, 0.5) to the zone-boundary point k = (0.5, 0.5, −0.5). The least direct gap lies at the zone-boundary point k = (0, 1, 0). Here k is in the reciprocal axes of the conventional cell."], "on_the_method": {"known_error": "On compounds with a large volume per atom in our tests, it missed measured formation enthalpies by 0.06 eV per atom and volumes by 1.7% on average. Its competing phases and elements may have used any of our builds. Put on one zero, their energies agreed within 0.13 meV per atom in nine of ten, but about one magnetic run in fifty ended in another state."}}, "run_times": {"relaxation_and_ground_state": ["The learned potential PET-MAD, first guess at the structure, which DFT may not use (12 atoms): 11 s on 4 vCPUs (AMD EPYC).", "r²SCAN+rVV10 single point (12 atoms, 32 k-points, spin-polarised): 21 s on 4 vCPUs (Intel Xeon).", "r²SCAN+rVV10 single point (12 atoms, 135 k-points): 5 s on 16 vCPUs (AMD EPYC).", "r²SCAN+rVV10 relaxation (12 atoms, 32 k-points, 5 steps): 6 s on 16 vCPUs (AMD EPYC).", "r²SCAN+rVV10 single point with band energies, 2 runs (12 atoms, 36 k-points): 10 s (bands at 49 k-points) and 14 s (bands at 80 k-points) on 16 vCPUs (Intel Xeon).", "Together these used 11 vCPU-minutes."]}}